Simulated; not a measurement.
{"formula": "Cs2BeHfS4", "space_group": "Fddd", "property": "effective masses", "method": {"name": "r²SCAN+rVV10 without spin–orbit coupling or phonons, as the bare bands' conductivity masses, averaged over each edge's carriers at 300 K", "program": "The DFT code and BoltzTraP2 26.3.1", "known_error": "In our tests against HSE06 with spin–orbit coupling, r²SCAN's mean masses were 8% off for the electrons of 12 semiconductors and 13% off for the holes of nine, which were mostly too light."}, "notes": ["A carrier's mass is the harmonic mean over directions.", "The distance to the next band is the least at one k-point, among the states within 0.1 eV of the edge.", "Coordinates of k are in the reciprocal axes of the conventional cell.", "The remaining notes are on the crystal's structure and ground state.", "The gap in r²SCAN+rVV10 is typically 20 to 30% too narrow, by our tests."], "values": {"electron_mass_mₑ": 0.9, "electron_masses_by_direction_mₑ": {"along a": 0.71, "along b": 0.75, "along c": 1.7}, "electron_density_of_states_mass_mₑ": 1.4, "effective_density_of_conduction_states_at_300_K_per_cm3": 4.3e+19, "conduction_bottom_at": "near k = (0.05, 1, 1)", "distance_to_the_next_conduction_band_eV": 0.0, "hole_mass_mₑ": 1.5, "hole_masses_by_direction_mₑ": {"along a": 0.72, "along b": 1.9, "along c": 21}, "hole_density_of_states_mass_mₑ": 2.4, "effective_density_of_valence_states_at_300_K_per_cm3": 9.1e+19, "valence_top_at": "Γ", "distance_to_the_next_valence_band_eV": 0.0}, "structure": {"origin_choice": 2, "cell": {"a": 5.661, "b": 13.914, "c": 24.891}, "sites": [["Cs", "16g", 0.125, 0.125, 0.449], ["Be", "8a", 0.125, 0.125, 0.125], ["Hf", "8b", 0.125, 0.125, 0.625], ["S", "32h", 0.099, 0.2849, 0.325]], "relaxed_in": "r²SCAN+rVV10", "starting_structure": "a calculated one from the Alexandria database"}, "ground_state": {"method": "r²SCAN+rVV10", "program": "dft", "energy_above_hull_meV_per_atom": 85, "magnetic_order": "none"}, "run_times": {"this_property": ["r²SCAN+rVV10 single point with band energies, 6 runs (16 atoms, 20 k-points): from 10 s (bands at 40 k-points) to 42 s (bands at 320 k-points) on 16 vCPUs (Intel Xeon), summing to 2.5 min.", "r²SCAN+rVV10 single point with band energies (16 atoms, 20 k-points, bands at 1 k-point): 19 s on 4 vCPUs (Intel Xeon).", "BoltzTraP2, band interpolation and Boltzmann transport (16 atoms, 10 bands, 452 irreducible k-points): 13 s on 4 vCPUs (Intel Xeon).", "Together these used 41 vCPU-minutes."]}}